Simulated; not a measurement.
{"formula": "ZnSeBr", "space_group": "P2/m", "property": "effective masses", "method": {"name": "r²SCAN+rVV10 without spin–orbit coupling or phonons, as the bare bands' conductivity masses, averaged over each edge's carriers at 300 K", "program": "The DFT code and BoltzTraP2 26.3.1", "known_error": "In our tests against HSE06 with spin–orbit coupling, r²SCAN's mean masses were 8% off for the electrons of 12 semiconductors and 13% off for the holes of nine, which were mostly too light."}, "notes": ["The layers lie in the bc plane.", "A carrier's mass is the harmonic mean over directions.", "The distance to the next band is the least at one k-point, among the states within 0.1 eV of the edge.", "Coordinates of k are in the reciprocal axes of the conventional cell.", "The remaining notes are on the crystal's structure and ground state.", "The gap in r²SCAN+rVV10 is typically 20 to 30% too narrow, by our tests."], "structure": {"cell": {"a": 6, "b": 3.92, "c": 6.846, "beta": 103.63}, "sites": [["Zn", "2m", 0.1095, 0, 0.3018], ["Se", "2n", 0.185, 0.5, 0.1147], ["Br", "2m", 0.2919, 0, 0.6604]], "relaxed_in": "r²SCAN+rVV10", "starting_structure": "a calculated one from the Alexandria database"}, "values": {"electron_mass_mₑ": 0.55, "electron_masses_by_direction_mₑ": {"at 4° from [101]": 0.45, "along b": 0.58, "at 4° from [10−1]": 0.67}, "electron_mass_within_layers_mₑ": 0.57, "electron_density_of_states_mass_mₑ": 0.81, "effective_density_of_conduction_states_at_300_K_per_cm3": 1.8e+19, "conduction_bottom_at": "near k = (0.24, 0, 0.16)", "distance_to_the_next_conduction_band_eV": 1.1, "hole_mass_mₑ": 0.63, "hole_masses_by_direction_mₑ": {"along b": 0.26, "at 3° from [101]": 1.5, "at 5° from [10−1]": 4.4}, "hole_mass_within_layers_mₑ": 0.47, "hole_density_of_states_mass_mₑ": 1.2, "effective_density_of_valence_states_at_300_K_per_cm3": 3.2e+19, "valence_top_at": "zone-boundary point k = (0, 0, 0.5)", "distance_to_the_next_valence_band_eV": 0.78}, "ground_state": {"method": "r²SCAN+rVV10", "program": "dft", "energy_above_hull_meV_per_atom": 47, "magnetic_order": "none"}, "notes_on_the_results": {"notes": ["The remaining notes are on the crystal's structure and ground state.", "The crystal's relaxation began in space group P-1 with 6 atoms in the primitive cell, and ended within 0.03 Å of the higher symmetry of space group P2/m."]}, "run_times": {"this_property": ["r²SCAN+rVV10 single point with band energies, 5 runs (6 atoms, 60 k-points): from 5 s to 9 s (both of those: bands at 320 k-points) on 16 vCPUs (Intel Xeon), summing to 32 s.", "r²SCAN+rVV10 single point with band energies (6 atoms, 60 k-points, bands at 1 k-point): 6 s on 4 vCPUs (Intel Xeon).", "BoltzTraP2, band interpolation and Boltzmann transport (6 atoms, 2 bands, 675 irreducible k-points): 16 s on 4 vCPUs (Intel Xeon).", "Together these used 10 vCPU-minutes."]}}